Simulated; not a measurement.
{"formula": "Ca2InSbN", "space_group": "P4/mmm", "property": "Bader charges", "method": {"name": "r²SCAN, with Bader's analysis of the density", "program": "our DFT code", "known_error": "In our tests on over 100 crystals, our DFT code's and VASP's mean charges of an element differed by 0.01 e in the median, and by about 0.3 e at most, in perchlorates, where our DFT code's match a calculation with all the electrons."}, "notes": ["A Bader charge is not an oxidation state: in a salt it's usually smaller, and in an alloy it also counts how the atoms share the space.", "Our own script averages the atoms' charges, and gives any maximum of the density on a bond between two like atoms of a non-metal or metalloid to those atoms.", "Electrons between the atoms, as in an electride, count as an atom's unless the density has a maximum there.", "The values leave out spin–orbit coupling."], "values": {"mean_charges_e": {"Ca": 1.42, "In": 0.54, "Sb": -1.66, "N": -1.72}, "mean_basin_volumes_Å3": {"Ca": 13.7, "In": 23.0, "Sb": 44.1, "N": 16.4}}, "structure": {"cell": {"a": 4.903, "c": 4.619}, "sites": [["Ca", "2e", 0, 0.5, 0.5], ["In", "1a", 0, 0, 0], ["Sb", "1c", 0.5, 0.5, 0], ["N", "1b", 0, 0, 0.5]], "relaxed_in": "r²SCAN", "starting_structure": "a calculated one from the Alexandria database"}, "ground_state": {"method": "r²SCAN", "program": "our DFT code", "energy_above_hull_meV_per_atom": 99, "magnetic_order": "none"}, "run_times": {"this_property": ["Our DFT code, r²SCAN single point with Bader charges (5 atoms, 768 k-points): 8 s on 4 vCPUs (AMD EPYC)."]}}